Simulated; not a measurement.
{"formula": "CaIn5Ga", "space_group": "P4/mmm", "property": "electric field gradients and quadrupole couplings", "method": {"name": "r²SCAN", "program": "dft", "known_error": "In our tests on 74 crystals, 83 quadrupole couplings of various elements lay typically 10% from the measured ones, and within 25% four times in five, though small ones can be far off."}, "notes": ["Spin–orbit coupling is left out, which can move the gradients at and beside In. In our tests it moved some heavy elements' by next to nothing, and Bi's in Bi₂Se₃ by over half."], "caution": "Some of these results are doubtful; see the notes after them.", "values": {"sites": null}, "structure": {"cell": {"a": 4.874, "c": 7.602}, "sites": [["Ca", "1a", 0, 0, 0], ["In", "1c", 0.5, 0.5, 0], ["In", "4i", 0, 0.5, 0.2918], ["Ga", "1b", 0, 0, 0.5]], "relaxed_in": "r²SCAN", "starting_structure": "a calculated one from the Alexandria database"}, "ground_state": {"method": "r²SCAN", "program": "dft", "energy_above_hull_meV_per_atom": 61, "magnetic_order": "none"}, "notes_on_the_results": {"notes": ["The gradients are for atoms at rest. Vzz is the tensor's principal value of largest size, in 10²¹ V/m², and η its asymmetry. C_Q is the size of eQVzz/h, for ⁶⁹Ga, which has spin 3/2 and Q = +171 mb (Stone, IAEA, INDC(NDS)-0833, 2021). A site's number counts its element's sites in the structure's order. None is given as a value, since a gradient at Ga didn't settle.", "The gradient at Ga didn't settle, since its Vzz of about +0.10 changes by 0.11 on a coarser mesh of k-points.", "Vzz at other sites: Ca +0.39, In1 +6.89, In2 +7.98.", "At another element's site that isn't called unsure, a coarser mesh of k-points may change the gradient by up to a quarter, or by 0.04 × 10²¹ V/m² where it is small."]}, "run_times": {"this_property": ["r²SCAN single point with electric field gradients (7 atoms, 2,268 k-points): 9 s on 16 vCPUs (AMD EPYC).", "r²SCAN single point with electric field gradients (7 atoms, 972 k-points): 18 s on 4 vCPUs (AMD EPYC).", "Together these used 3.6 vCPU-minutes."]}}